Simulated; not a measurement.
{"formula": "BaZnF4", "space_group": "Cmc2_1", "property": "point defect", "of": {"defect": "O on F's site", "site": ["F", "4a", 0, 0.4718, 0.3615]}, "method": {"name": "r²SCAN supercell at one k-point, searched from several starting structures in PBEsol, relaxed in VASP, given its energies by single points in our DFT code, corrected for its size, and set against HSE06's band edges", "program": "VASP 6.6.1 for the supercells' structures, with our DFT code for their energies, our DFT code for the band edges and the permittivity, and pydefect 0.10.1 for the correction", "known_error": "Twenty-four acceptors' levels were 0.26 eV from measured ones on average, and mostly too deep; formation energies were 0.5 eV off for Schottky and Frenkel pairs, nearly all in halides, and a like calculation of neutral oxygen vacancies was 0.8 eV off. All those tests but the oxygen vacancies' had VASP's energies for the supercells, and not our DFT code's. The cells weren't relaxed again in our DFT code, which would usually change the energies only slightly. A capture's relaxation and emission peak are more sensitive to that."}, "notes": ["The remaining notes are on the crystal's structure and ground state.", "The gap of a halide in r²SCAN is typically 25 to 35% too narrow, by our tests."], "caution": "Some of these results are doubtful; see the notes after them.", "values": {"host_band_gap_eV": 7.14, "stable_charges": [1, 0, -1], "transition_levels": [{"charges": "+1/0", "above_valence_band_eV": 1.44, "below_conduction_band_eV": 5.69}, {"charges": "0/-1", "above_valence_band_eV": 2.78, "below_conduction_band_eV": 4.36}], "formation_energy_with_fermi_level_at_valence_band_top_eV": {"+1": null, "0": 2.02, "-1": 4.79}, "formation_energy_with_fermi_level_in_mid_gap_eV": 1.23, "growth_for_these_energies": {"favours_the_defect": "most", "chemical_potentials_from_elements_at_0_K_eV": {"O": -1.1, "F": -2.87}, "in_equilibrium_with": ["O₂ gas at 1000 K and 1 bar", "solid BaF₂ from the Materials Project", "solid Ba₆Zn₇F₂₆ from the Materials Project", "solid ZnO from the Materials Project"]}, "unpaired_electrons": {"+1": null, "0": 1, "-1": 0}, "capture_of_a_carrier": {"charge_before": 0, "captures": "electron", "zero_phonon_line_eV": 4.36, "relaxation_energy_eV": 1.71, "mean_phonon_energy_meV": 37, "huang_rhys_factor": null, "classical_barrier_to_nonradiative_capture_eV": null, "emission_peak_if_radiative_eV": 2.65, "emission_width_at_300_K_eV": 0.75}}, "structure": {"cell": {"a": 4.212, "b": 14.497, "c": 5.823}, "sites": [["Ba", "4a", 0, 0.1463, 0], ["Zn", "4a", 0, 0.4122, 0.0375], ["F", "4a", 0, 0.0777, 0.5483], ["F", "4a", 0, 0.3012, 0.2394], ["F", "4a", 0, 0.3312, 0.767], ["F", "4a", 0, 0.4718, 0.3615]], "relaxed_in": "r²SCAN", "starting_structure": "a measured one from the Crystallography Open Database"}, "ground_state": {"method": "r²SCAN", "program": "our DFT code", "energy_above_hull_meV_per_atom": 2, "magnetic_order": "none"}, "notes_on_the_results": {"notes": ["Charges from +1 to −1 were calculated, in a supercell of 48 atoms whose images lie 9.5 Å apart. There, at one mean-value k-point, away from Γ, VASP relaxed 13 defect structures with PBEsol, and then, with r²SCAN, the best at each charge that the defect held. A relaxation stops, often at its first step in the second functional, once it is predicted to gain under 4 meV more in the first or 8 meV in the second, and that gain is counted. One that runs out of steps may have up to 50 meV left. The size correction (after Kumagai and Oba) uses a static permittivity of 9.7 to 16.3 by axis. Of three sites it is on the one that is lowest at a charge of −1, by 0.24 and 0.62 eV in PBEsol. Its other charges were started only there, and on another site its levels may differ. Of the four sites that F has, only three were calculated.", "Aligned by the mean electrostatic potential, HSE06's valence-band top lies 1.31 eV below r²SCAN's, and its conduction-band bottom 0.45 eV above r²SCAN's, whose gap is 5.37 eV with the supercell's settings. Unless it is said below, a deep level stays put while those edges move, so its depth changes by that edge's shift.", "The formation energies and levels are from single points in our DFT code with r²SCAN, at the same k-point, on the structures that VASP relaxed: the perfect cell's and the defect's at charges of +1, 0 and −1. The elements' energies are our DFT code's too, as the chemical potentials are. The structures, the spins, the orbitals that decide which states count and the relaxation that follows a capture are VASP's. So are r²SCAN's own gap and band edges above, and the energy by which the perfect crystal traps a carrier, which therefore compares only roughly with the energies here.", "At a charge of −1, it has 2 Zn at 1.86 to 1.90 Å and 2 Ba at 2.71 Å, where F had 2 Zn at 1.97 to 2.08 Å and 2 Ba at 2.83 Å. At a charge of 0, with one unpaired electron and 82% of the atoms' spin on one O, it has 2 Zn at 1.97 Å and 2 Ba at 2.89 Å, where F had 2 Zn at 1.97 to 2.08 Å and 2 Ba at 2.83 Å. At a charge of +1, with two unpaired electrons and 54% of the atoms' spin on one O, it has 2 Zn at 1.98 Å and 2 Ba at 3.03 Å, where F had 2 Zn at 1.97 to 2.08 Å and 2 Ba at 2.83 Å.", "These energies put the crystal 2 meV per atom above its competing phases of other formulas, which is within the functional's error, so it is taken as level with them, which narrows the chemical potentials' range or fixes them.", "At a charge of 0 the defect can capture an electron from the conduction-band bottom, which frees 4.36 eV. The atoms then move, by 4.6 amu^½ Å in mass-weighted distance, and give 1.71 eV to phonons, so the emission peaks at 2.65 eV. Of that relaxation, 0.73 eV is the correction for the cell's size, mostly for the ions' polarisation beyond it. The motion and its forces are only those within the cell. By the forces that set off that motion, the phonons' mean energy is 37 meV. That makes the band 0.59 eV wide at half its height in the cold, and 0.75 eV at 300 K. The classical barrier to capture and the Huang–Rhys factor are too sensitive to the small forces that were left on the initial structure to be given. Any error in HSE06's gap passes into these energies. Stiff modes rule the phonons' mean energy, so a Huang–Rhys factor made from it would be a lower bound. The electron is taken from its band's edge, though by this method it first traps itself in this crystal, by 0.46 eV, which would lower the zero-phonon line by as much. In our tests in GaN, this method's emission peaks were 0.15 to 0.9 eV too low.", "F₂ and O₂ are taken as no richer than at 1000 K and 1 bar, and all else is at 0 K. With the Fermi level less than 2.34 eV below the conduction-band bottom its energy is below zero, so it would form until it had pushed the Fermi level back.", "By this method, the last hole at a charge of +1 is bound hardly more deeply, if at all, than one that traps itself in the perfect crystal, which gains 1.40 eV with its self-interaction avoided. So it may belong or pass to the host, and that charge may not be stable. Each charge's spin was chosen at a k-point that splits degenerate levels, and in PBEsol unless another came close there, so a higher one may be the true one. Only the nearest neighbours are listed, so longer bonds may be left out. HSE06 often makes so wide a gap too narrow, by a few tenths of an eV or, in the widest, by over 2 eV, so levels may lie further from one edge or both than is given, and one just inside the true gap may be missed. The edges' error also passes into the formation energies of charged states, and of those with a shallow or localised carrier.", "With two or more holes, this defect may have a lower structure than the search found, since the atoms around it can then bond or move in more ways than were tried. So the values that this is likeliest to change aren't given, and the others are for the structures that were found."]}, "run_times": {"this_property": ["Our DFT code, r²SCAN single point (12 atoms, 48 k-points): 11 s on 4 vCPUs (AMD EPYC).", "Our DFT code, HSE06 single point with band energies (12 atoms, 36 k-points, bands at 3 k-points): 51 s on 16 vCPUs (AMD EPYC).", "Our DFT code, r²SCAN single point with band energies (12 atoms, 135 k-points, bands at 4 k-points): 13 s on 4 vCPUs (AMD EPYC).", "Our DFT code, r²SCAN DFPT Γ-point phonons, permittivity and Born charges with their ground state (12 atoms, 48 k-points, further k-points of its own for the field's response): 24 s on 16 vCPUs (AMD EPYC).", "pydefect, finite-size charge corrections, 14 runs: 2 s each on 4 vCPUs (AMD EPYC), summing to 28 s.", "Our DFT code, r²SCAN single point, 4 runs (48 atoms, 1 k-point): from 9 s (charged cell) to 33 s on 4 vCPUs (Intel Xeon), summing to 1.7 min.", "Its runs, timed or not, include those on the perfect crystal, and any on an element, but not those behind its hull of competing phases."]}}